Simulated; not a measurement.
{"formula": "ZnIn2SnP4", "space_group": "I-42m", "property": "surface energy and band edges", "of": {"face": "(0 0 1)", "terminations": ["ZnSn, with 2 P at 1.38 Å beneath it as cut", "2 P, with 2 In at 1.52 Å beneath it as cut"]}, "method": {"name": "r²SCAN on a slab", "program": "dft"}, "notes": ["The cut breaks 6.0 Sn–P (2.53 Å) and 6.0 Zn–P (2.40 Å) bonds per nm², for the two new faces together.", "The slab's two sides differ, so its energy and stress are their means, and any pair of numbers is in the order of the terminations.", "The slab is bare and stoichiometric. A learned potential (PET-OMat) chose its cut.", "The values leave out spin–orbit coupling."], "caution": "Some of these results are doubtful; see the notes after them.", "values": {"mean_surface_energy_J_per_m2": null, "ionisation_energy_eV": null, "electron_affinity_eV": null}, "structure": {"cell": {"a": 5.775, "c": 11.587}, "sites": [["Zn", "2a", 0, 0, 0], ["In", "4d", 0, 0.5, 0.25], ["Sn", "2b", 0, 0, 0.5], ["P", "8i", 0.2401, 0.2401, 0.1189]], "relaxed_in": "r²SCAN", "starting_structure": "a calculated one, made by putting other elements into a structure from the Materials Project or the Crystallography Open Database and relaxing it with the learned potential PET-OMat", "slab": {"atoms": 64, "thickness_A": 23.2, "surface_cell": {"a": 8.17, "b": 8.17, "gamma": 90.0}}}, "ground_state": {"method": "r²SCAN", "program": "dft", "energy_above_hull_meV_per_atom": 8, "magnetic_order": "none"}, "notes_on_the_results": {"notes": ["As cut, the slab has an electric field inside, from a polar cut or from charge that passes between its sides, and it wasn't relaxed. Another termination of this face needn't have one. Such a field tilts a slab's levels, and makes its energy depend on its thickness. So its figures are unreliable, and none is given as a value.", "The remaining notes are on the crystal's structure and ground state.", "At its size, the gap in r²SCAN is typically 20 to 40% too narrow, by our tests, and can be under half the real one."], "on_the_method": {"known_error": "None applies, since it gives no value."}}, "run_times": {"this_property": ["The learned potential PET-OMat, first guess at the structure, which DFT may not use (8 atoms): 11 s on 4 vCPUs (AMD EPYC).", "The learned potential PET-OMat, screening and relaxations of candidate slabs, 3 runs (at most 128 atoms): from 62 s (1 face) to 5.4 min (13 faces) on 16 vCPUs, summing to 7.5 min.", "r²SCAN single point, 12 runs: from 20 s (40 atoms, 9 k-points, cell with vacuum) to 2.2 min (64 atoms, 15 k-points, cell with vacuum) on 16 vCPUs (Intel Xeon), summing to 12 min.", "r²SCAN single point, 5 runs: from 22 s (16 atoms, 45 k-points) to 59 s (16 atoms, 90 k-points) on 4 vCPUs (Intel Xeon), summing to 3.0 min.", "r²SCAN single point, 2 runs: 11 s (8 atoms, 54 k-points) and 22 s (24 atoms, 9 k-points, cell with vacuum) on 4 vCPUs (Intel Xeon).", "r²SCAN relaxation in a fixed cell (24 atoms, 9 k-points, cell with vacuum, 4 steps): 39 s on 4 vCPUs (Intel Xeon 6975P-C).", "r²SCAN relaxation in a fixed cell, 5 runs (cell with vacuum): from 42 s (40 atoms, 9 k-points, 6 steps) to 2.0 min (64 atoms, 8 k-points, 6 steps) on 16 vCPUs (Intel Xeon), summing to 6.1 min.", "r²SCAN single point with band energies, 3 runs (cell with vacuum): from 58 s (40 atoms, 9 k-points, bands at 13 k-points) to 5.2 min (64 atoms, 15 k-points, bands at 22 k-points) on 16 vCPUs (Intel Xeon), summing to 8.9 min.", "r²SCAN single point with band energies, 2 runs (8 atoms, bands at 1 k-point): 7 s (32 k-points) and 9 s (75 k-points) on 4 vCPUs (Intel Xeon).", "HSE06 single point with band energies (8 atoms, 75 k-points, bands at 3 k-points): 16 s on 16 vCPUs (AMD EPYC).", "HSE06 single point, 3 runs (cell with vacuum): from 27 s (24 atoms, 4 k-points) to 6.1 min (48 atoms, 6 k-points) on 16 vCPUs (Intel Xeon), summing to 10 min.", "Together these used 12 vCPU-hours.", "These runs were for 4 cuts of its faces together."]}}